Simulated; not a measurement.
{"material": "amorphous Fe₆₃B₁₄Co₁₃W₁₀", "nominal_atomic_percent": {"B": 14.0, "Co": 13.0, "Fe": 63.0, "W": 10.0}, "how_its_cells_were_made": "The learned potential PET-OMat-S 1.0 cooled 4 melts of about 100 atoms (starting temperature 3400 to 3900 K) at 94 to 110 K/ps, with its pressure corrected to DFT's, to 45% of their starting temperature, and then to 300 K in a few ps. VASP, in r²SCAN at one k-point, with collinear spin from a ferromagnetic start, then relaxed each glass's atoms and volume at 0 K. So fast a quench leaves more disorder than a real glass has, and the composition may really crystallise or unmix.", "cell": "Number 1 of 4. One cell's values scatter about the glass's.", "atoms_in_the_cell": {"B": 13, "Co": 13, "Fe": 62, "W": 10}, "structure": {"method": "A learned potential's quench, relaxed in r²SCAN by VASP.", "cubic_cell_side_angstrom": 10.369, "positions_angstrom": {"B": [[3.17, 9.0, 10.25], [4.0, 5.65, 0.28], [6.56, 1.55, 3.48], [5.61, 6.17, 10.22], [2.39, 7.2, 2.1], [0.46, 4.75, 4.64], [4.81, 4.34, 3.51], [6.97, 6.83, 6.62], [4.15, 10.03, 6.42], [7.33, 10.03, 0.47], [0.62, 9.85, 1.55], [0.98, 7.85, 6.61], [2.13, 3.72, 2.23]], "Co": [[7.26, 5.51, 0.97], [5.93, 6.1, 3.01], [6.38, 0.05, 9.16], [4.03, 4.78, 8.92], [5.42, 3.46, 7.29], [3.42, 1.73, 6.25], [3.55, 7.43, 3.66], [3.6, 9.65, 4.42], [9.67, 1.04, 1.38], [2.09, 8.48, 8.47], [5.14, 9.6, 0.65], [1.81, 6.19, 5.35], [9.04, 0.59, 9.51]], "Fe": [[9.64, 1.17, 6.55], [5.57, 7.39, 5.17], [4.78, 0.52, 2.74], [5.16, 2.42, 9.52], [5.16, 6.02, 7.27], [2.43, 6.27, 7.59], [0.05, 6.87, 8.53], [0.49, 8.59, 10.22], [8.97, 9.07, 1.03], [10.31, 9.45, 8.01], [7.66, 8.53, 5.03], [1.01, 1.39, 8.08], [3.77, 1.04, 0.46], [8.29, 8.73, 9.16], [9.63, 3.17, 7.6], [6.11, 4.61, 5.33], [0.4, 7.61, 2.11], [7.16, 6.67, 8.81], [7.14, 2.27, 6.02], [1.59, 1.65, 1.71], [7.87, 6.02, 4.89], [3.5, 5.31, 2.25], [4.96, 2.55, 4.69], [3.21, 4.09, 6.7], [3.07, 2.31, 8.55], [9.15, 4.75, 9.24], [1.51, 8.42, 4.34], [0.41, 3.11, 3.2], [5.96, 8.65, 7.39], [8.51, 3.44, 0.87], [7.77, 4.84, 7.16], [4.26, 7.47, 1.2], [10.29, 5.44, 6.61], [2.85, 3.59, 0.27], [9.95, 7.02, 4.6], [5.31, 4.21, 0.99], [3.99, 5.62, 4.96], [5.49, 1.09, 7.31], [3.83, 10.13, 8.49], [6.72, 3.67, 3.12], [1.17, 2.78, 5.9], [8.27, 0.67, 4.7], [5.52, 8.56, 3.0], [7.83, 10.16, 7.1], [4.07, 2.73, 2.33], [6.54, 4.43, 9.27], [2.63, 1.33, 3.97], [7.27, 10.07, 2.57], [0.62, 4.47, 1.0], [3.47, 8.01, 6.39], [9.93, 9.31, 5.68], [7.95, 7.42, 2.8], [2.65, 9.33, 1.92], [0.3, 1.02, 4.29], [8.54, 2.19, 2.97], [2.65, 3.79, 4.25], [6.74, 7.87, 0.64], [1.65, 0.24, 10.07], [0.13, 2.51, 10.03], [1.35, 5.65, 3.04], [4.31, 7.51, 9.09], [8.83, 7.59, 6.95]], "W": [[1.83, 10.15, 6.32], [1.96, 6.39, 0.02], [5.91, 10.36, 5.04], [7.59, 2.31, 8.56], [9.27, 6.67, 0.41], [9.57, 9.4, 3.32], [9.02, 3.59, 5.1], [6.58, 1.69, 1.08], [1.32, 4.31, 8.62], [9.16, 5.11, 2.82]]}}, "density": {"method": "The volume that VASP's r²SCAN gave after the learned potential's quench.", "known_error": "Against 31 measured amorphous metals it was 3% high on average, and its root-mean-square error in a change was 9%.", "g_per_cm3": 9.25}}